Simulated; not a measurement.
{"guest": "Zn", "face": "Cu(100)", "about": "Zn in place of Cu, from the face inwards. That bears on whether it gathers at the face of a growing film of Cu, or is buried in it.", "method": "Plane-wave PAW DFT in VASP 6.6.1, with its usual datasets at 450 eV. rev-vdW-DF2 made the structures, from the proposals of the learned potential PET-MAD. RPBE, BEEF-vdW and r²SCAN+rVV10 are single points on those, with all lengths scaled to each one's own lattice. The face is an ideal one, in a small cell with no other defect, and energies are electronic unless they say otherwise. The slab is Cu63, 10.8 Å thick with its lowest 18 atoms held, in a cell of 0.59 nm² by 24.3 Å. Its k-mesh is 3×3 for structures and 7×7 for energies, which are extrapolated from a Gaussian smearing of 0.2 eV, and have a dipole correction. The slab's runs have no spin, and each state was tested for a magnet from one start in rev-vdW-DF2. Against rev-vdW-DF2's, lengths are +2.0% in RPBE, +1.6% in BEEF-vdW, -1.0% in r²SCAN+rVV10. The guest is counted from solid Zn, and the atom that it replaces from solid Cu.", "search": "One Cu atom was replaced in each of 4 of its planes. At each site, PET-MAD relaxed 32 starts up to 1.5 Å off the site, and DFT the lowest one or two that stayed within 2.4 Å of it and left the other atoms on theirs. Any structure in which whole planes of the film had slid was set aside, even if lower, since these values are for the unfaulted film. The guest may be lower between the atoms, on top of the face, or where a neighbour has filled the site, none of which is sought here, and nor is any barrier.", "known_errors": ["Our check against measurements, mostly quoted ones, had only lone atoms in pure metals, with no halogen and only two on a lattice site. It added the interstitials' zero-point energies. For the deepest H's energy against the enthalpy of solution in the bulk, in 14 cases (H), rev-vdW-DF2 was off by a mean 0.11 eV (24% of their mean size), and by 21% in the changes between them, which met our mark. The first figure is 42% in RPBE, 52% in BEEF-vdW and 23% in r²SCAN+rVV10. For the face's state against the deepest, beside the enthalpy of segregation, in 15 cases (C, S, Si and H), rev-vdW-DF2 was off by a mean 0.29 eV (23% of their mean size), and by 56% in the changes between them, which missed our mark. The first figure is 25% in RPBE, 25% in BEEF-vdW and 30% in r²SCAN+rVV10. Those on a lattice site were off by 0.70 eV (50%) and 0.75 eV (79%), against measurements that we had marked beforehand as weak.", "In random samples, the differences between a case's states and tops moved by a mean 0.01 eV (1% of their mean size) and at most 0.10 eV, in 174 cases, with two more k-points each way in rev-vdW-DF2. Lone atoms' formation energies then moved by a mean 0.01 eV (1% of their mean size) and at most 0.14 eV, in 171 cases. The Bader charges' grid wasn't tested.", "Our DFT code, a second code with its own datasets, differed on the energies between states and tops by a mean 0.02 eV (1% of their mean size) and at most 0.14 eV, in 122 cases, and in r²SCAN+rVV10 by a mean 0.02 eV (1% of their mean size) and at most 0.15 eV, in 122 cases. It didn't repeat the formation energies.", "On lattice sites, a larger slab moved those differences in rev-vdW-DF2 by a mean 0.11 eV (13% of their mean size) and at most 0.53 eV, in 18 cases, and the formation energies by a mean 0.09 eV (5% of their mean size) and at most 0.59 eV, in 20 cases.", "Between the atoms, a larger slab moved those differences in rev-vdW-DF2 by a mean 0.08 eV (4% of their mean size) and at most 0.37 eV, in 9 cases, and the formation energies by a mean 0.05 eV (4% of their mean size) and at most 0.20 eV, in 9 cases.", "With three times the starts, on the same potential, 1 of 119 states and 1 of 15 tops were new or over 0.05 eV lower."], "sites": [{"site_under_the_outermost_atoms_Å": 0.0, "the_guest_lies": "in the site", "formation_energy_eV": {"rev-vdW-DF2": -0.5, "RPBE": -0.43, "BEEF-vdW": -0.44, "r²SCAN+rVV10": -0.53, "range": "0.10 eV, 21% of their mean size", "signs": "agree"}, "energy_over_that_at_5.4_Å_eV": {"rev-vdW-DF2": -0.25, "RPBE": -0.21, "BEEF-vdW": -0.2, "r²SCAN+rVV10": -0.27, "range": "0.07 eV, 30% of their mean size", "signs": "agree"}, "in_rev-vdW-DF2": {"move_off_the_site_Å": 0.13, "height_over_the_clean_face's_outermost_atoms_Å": 0.13, "nearest_neighbours_Å": {"Cu": [2.56, 2.56, 2.56, 2.56, 2.61, 2.61, 2.61, 2.61]}, "bader_charge_e": 0.18, "largest_move_of_a_film_atom_Å": 0.02, "it_and_its_neighbours_Å": "Zn 0.00 0.00 0.13; Cu 2.56 0.00 0.01; Cu 0.00 2.56 0.01; Cu 0.00 -2.56 0.01; Cu -2.56 0.00 0.01; Cu -1.28 -1.28 -1.75; Cu 1.28 -1.28 -1.75; Cu -1.28 1.28 -1.75; Cu 1.28 1.28 -1.75"}}, {"site_under_the_outermost_atoms_Å": 1.8, "the_guest_lies": "in the site", "formation_energy_eV": {"rev-vdW-DF2": -0.2, "RPBE": -0.19, "BEEF-vdW": -0.19, "r²SCAN+rVV10": -0.23, "range": "0.04 eV, 20% of their mean size", "signs": "agree"}, "energy_over_that_at_5.4_Å_eV": {"rev-vdW-DF2": 0.04, "RPBE": 0.04, "BEEF-vdW": 0.05, "r²SCAN+rVV10": 0.04, "range": "0.01 eV, of values near zero", "signs": "agree"}, "in_rev-vdW-DF2": {"move_off_the_site_Å": 0.04, "height_over_the_clean_face's_outermost_atoms_Å": -1.71, "nearest_neighbours_Å": {"Cu": [2.54, 2.54, 2.54, 2.54, 2.56, 2.56, 2.56, 2.56, 2.57, 2.57, 2.57, 2.57]}, "bader_charge_e": 0.24, "largest_move_of_a_film_atom_Å": 0.07, "it_and_its_neighbours_Å": "Zn 0.00 0.00 -1.71; Cu -1.28 -1.28 0.07; Cu 1.28 -1.28 0.07; Cu 1.28 1.28 0.07; Cu -1.28 1.28 0.07; Cu 0.00 -2.56 -1.71; Cu -2.56 0.00 -1.71; Cu 2.56 0.00 -1.71; Cu 0.00 2.56 -1.71; Cu 1.28 1.28 -3.54; Cu -1.28 -1.28 -3.54; Cu 1.28 -1.28 -3.54; Cu -1.28 1.28 -3.54"}}, {"site_under_the_outermost_atoms_Å": 3.6, "the_guest_lies": "in the site", "formation_energy_eV": {"rev-vdW-DF2": -0.24, "RPBE": -0.23, "BEEF-vdW": -0.24, "r²SCAN+rVV10": -0.26, "range": "0.03 eV, 12% of their mean size", "signs": "agree"}, "energy_over_that_at_5.4_Å_eV": {"rev-vdW-DF2": 0.0, "RPBE": 0.0, "BEEF-vdW": 0.0, "r²SCAN+rVV10": 0.0, "range": "0.00 eV, of values near zero", "signs": "too near zero to tell"}, "in_rev-vdW-DF2": {"move_off_the_site_Å": 0.03, "height_over_the_clean_face's_outermost_atoms_Å": -3.52, "nearest_neighbours_Å": {"Cu": [2.56, 2.56, 2.56, 2.56, 2.58, 2.58, 2.58, 2.58, 2.58, 2.58, 2.58, 2.58]}, "bader_charge_e": 0.22, "largest_move_of_a_film_atom_Å": 0.06, "it_and_its_neighbours_Å": "Zn 0.00 0.00 -3.52; Cu 2.56 0.00 -3.52; Cu 0.00 2.56 -3.52; Cu 0.00 -2.56 -3.52; Cu -2.56 0.00 -3.52; Cu 1.28 1.28 -5.35; Cu 1.28 -1.28 -5.35; Cu -1.28 1.28 -5.35; Cu 1.28 1.28 -1.69; Cu 1.28 -1.28 -1.69; Cu -1.28 1.28 -1.69; Cu -1.28 -1.28 -5.35; Cu -1.28 -1.28 -1.69"}}, {"site_under_the_outermost_atoms_Å": 5.4, "the_guest_lies": "in the site", "formation_energy_eV": {"rev-vdW-DF2": -0.24, "RPBE": -0.23, "BEEF-vdW": -0.24, "r²SCAN+rVV10": -0.27, "range": "0.04 eV, 16% of their mean size", "signs": "agree"}, "in_rev-vdW-DF2": {"move_off_the_site_Å": 0.03, "height_over_the_clean_face's_outermost_atoms_Å": -5.33, "nearest_neighbours_Å": {"Cu": [2.56, 2.56, 2.56, 2.56, 2.57, 2.57, 2.58, 2.58, 2.58, 2.58, 2.58, 2.58]}, "bader_charge_e": 0.22, "largest_move_of_a_film_atom_Å": 0.07, "it_and_its_neighbours_Å": "Zn 0.00 0.00 -5.33; Cu 2.56 0.00 -5.33; Cu 0.00 -2.56 -5.33; Cu 0.00 2.56 -5.33; Cu -2.56 0.00 -5.33; Cu 1.28 1.28 -7.16; Cu -1.28 1.28 -7.16; Cu 1.28 -1.28 -7.16; Cu -1.28 -1.28 -7.16; Cu 1.28 1.28 -3.51; Cu 1.28 -1.28 -3.51; Cu -1.28 -1.28 -3.51; Cu -1.28 1.28 -3.51"}}], "run_times": ["rev-vdW-DF2 single points on a crystal at several volumes in VASP, 2 runs (1 to 2 atoms): 406 to 471 s each on 16 vCPUs (AMD EPYC).", "RPBE single points on a crystal at several volumes in VASP, 2 runs (1 to 2 atoms): 24 to 47 s each on 16 vCPUs (AMD EPYC).", "BEEF-vdW single points on a crystal at several volumes in VASP, 2 runs (1 to 2 atoms): 263 to 333 s each on 16 vCPUs (AMD EPYC, Intel Xeon).", "r²SCAN+rVV10 single points on a crystal at several volumes in VASP, 2 runs (1 to 2 atoms): 81 to 166 s each on 16 vCPUs (AMD EPYC).", "a search with the learned potential PET-MAD, 5 runs (63 atoms): 42 to 64 s each on 16 vCPUs (AMD EPYC, Intel Xeon).", "rev-vdW-DF2 relaxation of a slab in VASP, with the learned potential PET-MAD choosing the steps, 7 runs (63 atoms): 615 to 1,018 s each on 16 vCPUs (AMD EPYC, Intel Xeon).", "rev-vdW-DF2 single point on a slab in VASP, with Bader's charges by critic2, 5 runs (63 atoms): 1,042 to 2,889 s each on 16 vCPUs (AMD EPYC, Intel Xeon).", "RPBE, BEEF-vdW and r²SCAN+rVV10 single points on a slab in VASP, 5 runs (63 atoms): 5,348 to 16,347 s each on 16 vCPUs (AMD EPYC, Intel Xeon).", "rev-vdW-DF2 test for spin in VASP, 5 runs (63 atoms): 1,083 to 1,709 s each on 16 vCPUs (AMD EPYC)."]}